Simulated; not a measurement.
{"material": "amorphous SiO₂/largely crystalline HfO₂ with an oxide layer of 75% Ta and 25% Dy", "family": "dipole layers between amorphous silica and largely crystalline hafnia", "design": {"dopant": "Dy", "codopant": "Ta", "share": 75}, "added_cations_1e14_per_cm2": {"Dy": 1.81, "Ta": 5.44}, "method": "Learned potentials made this structure. NEP89 quenched the two films, and PET-MAD relaxed them, and then, with every mass set to 25 u, melted the middle of the stack at 5000 K, held it at 3200 K for 4.5 ps, cooled it to 1400 K in 9 ps and then to 100 K, and relaxed it. r²SCAN in our DFT code at 500 eV (PAW, Γ point, dipole correction) then relaxed it for up to 12 steps, towards 0.12 eV/Å. Atoms tagged 0 stayed where the potentials put them, and those tagged 2 moved as one body. The undoped stacks' and crystalline oxides' values were calculated beforehand in our DFT code, with the same PAW files. A threshold shift is the vacuum step of a blank, which is the same stack with a layer of HfO₂, less this stack's. The learned potential is poor for open 4f shells, so it melted Y in place of Dy, and only the DFT relaxation tells the two apart. There Dy is trivalent, with its 4f electrons held in the core, so their levels are left out of the gap.", "check_against_measurements": "This method missed its check: for six elements, differences between mean shifts were 0.32 V off, where 0.25 was allowed and predicting no change gives 0.44. That supports a large change's direction, and not its size. The other quantities are unchecked. Measured with Dy alone, in other stacks: about −0.25 V from a 1 nm cap, of which an unknown share reached the interface (Van Elshocht et al., Journal of Vacuum Science and Technology B 27, 209, 2009).", "limits": "There is no silicon channel, gate metal or fixed charge, and the layer was put at the interface by hand. The potentials have no explicit long-range electrostatics. PET-MAD's energies favour large dipoles more than r²SCAN's do, so it probably exaggerates differences between layers. The slab's free faces can set its gap. The melt's height is fixed by an assumed volume for each oxide, which the added thickness mostly repeats.", "note": "This is one small glass. Its step scatters from glass to glass by 0.6 to 1.2 V, depending on the layer, so only the mean of many is a prediction. A state's shares are as our DFT code divides it among the atoms, and another division would give other shares.", "caution": "Some of these results are doubtful; see the notes after them.", "zero_of_the_shifts": "The blank only adds HfO₂ to HfO₂, which should shift nothing, yet its vacuum step lies 0.26 ± 0.05 V from that of the stack with no layer, for an unknown cause. So the zero of these shifts is unsure by about that much, and those from the blank were mostly more negative than the measured ones. This layer's mean shift is negative from the blank and positive from the stack with no layer, so the calculation doesn't show which way it moves a threshold.", "threshold_shift_of_all_cells_V": {"mean": -0.129, "standard_error": 0.079, "cells": 127, "mean_from_the_stack_with_no_layer": 0.136}, "r2SCAN": {"vacuum_step_hafnia_less_silica_eV": -2.106, "slab_gap_eV": 3.837, "highest_filled_state_shares": {"O": 0.94, "Si": 0.0, "Hf": 0.06, "Ta": 0.0, "Dy": 0.0}, "lowest_empty_state_shares": {"O": 0.39, "Si": 0.0, "Hf": 0.59, "Ta": 0.01, "Dy": 0.0}, "threshold_shift_V": 0.513, "largest_force_left_eV_per_angstrom": 0.097, "dopants": {"Dy": {"effective_coordination_number": 5.16, "oxygen_bond_angstrom": 2.262, "share_of_its_oxygens_on_Si": 0.27, "share_of_its_oxygens_on_Hf": 0.36}, "Ta": {"effective_coordination_number": 4.99, "oxygen_bond_angstrom": 1.933, "share_of_its_oxygens_on_Si": 0.38, "share_of_its_oxygens_on_Hf": 0.29}}, "Si_O_Si_bridges": 42, "oxygens_on_one_Si": 12, "O_O_bonds": 0}, "structure_from_the_learned_potentials": {"cell_angstrom": [10.5, 10.5, 30.0], "elements": "O O O Si O Si O Si O O O Si Si O Si O Si O O Si O O O Si Si O O O Si Si O Si O Si O Si O Si O Si O O Si O Si O O O O Si O O O O O O O O O O Si O Si O Si O O O O O Si O O O O O Hf O Hf Hf Hf Hf O O O O Hf O O Hf O O Hf O O Hf O O Hf O O O Hf O O O O Hf O Hf Hf O O O Hf O Hf O Hf O Hf O O Hf O O O O O O O O O O Hf Hf O Hf O Hf O O Hf O O Ta O O Ta O Ta O O O O O O O O Ta O O O O Dy Ta O Ta Dy O", "tags": "00010110010111000001011011011100011010101001101101001010110000110101000111112111221121212222221222112111212122122211121211122221211211212212211211111111111111111111111111", "positions_angstrom": [[5.747, 2.725, 7.821], [1.735, 3.892, 5.853], [0.318, 4.396, 7.999], [6.104, 3.268, 9.292], [6.294, 5.914, 7.681], [3.59, 4.19, 10.583], [10.303, 4.896, 10.525], [0.259, 4.372, 6.372], [9.318, 0.576, 5.591], [5.895, 3.14, 12.902], [5.131, 6.697, 5.586], [9.537, 9.621, 10.774], [0.916, 4.976, 9.379], [3.886, 4.817, 13.967], [8.843, 1.992, 6.251], [10.344, 5.91, 5.968], [7.461, 5.685, 8.783], [9.013, 8.357, 6.231], [1.593, 8.544, 7.955], [6.964, 8.104, 10.586], [6.5, 4.325, 5.63], [5.606, 8.809, 10.033], [9.808, 3.2, 12.387], [5.953, 2.95, 6.232], [1.525, 8.088, 9.501], [7.032, 8.127, 12.217], [3.918, 0.04, 8.818], [1.373, 4.966, 12.721], [2.152, 6.195, 17.691], [4.23, 8.941, 9.191], [9.634, 3.344, 5.761], [9.035, 6.769, 6.433], [1.346, 0.962, 8.623], [2.841, 5.609, 12.966], [7.107, 6.565, 10.092], [6.416, 5.857, 6.052], [0.36, 8.732, 10.422], [2.049, 9.017, 6.472], [6.106, 2.13, 10.468], [10.226, 0.905, 8.654], [9.196, 9.632, 12.397], [4.352, 7.884, 7.924], [3.193, 3.701, 6.581], [1.39, 6.504, 9.344], [8.002, 8.893, 13.29], [0.735, 9.336, 5.615], [2.977, 8.474, 10.123], [4.923, 4.318, 9.675], [9.304, 1.963, 7.82], [5.179, 2.136, 11.836], [8.743, 6.346, 8.006], [9.842, 10.011, 7.927], [3.592, 5.509, 11.523], [4.4, 3.028, 5.668], [8.236, 8.958, 10.065], [3.531, 5.275, 7.062], [3.75, 2.796, 11.427], [2.214, 4.089, 9.766], [7.236, 1.981, 5.916], [2.794, 10.474, 6.58], [9.833, 9.723, 6.327], [7.792, 6.409, 5.478], [10.367, 4.658, 12.129], [9.46, 5.61, 20.713], [3.943, 6.858, 6.688], [7.285, 3.994, 19.798], [7.516, 4.09, 9.1], [7.076, 10.041, 14.023], [2.828, 7.73, 5.875], [3.059, 2.506, 7.703], [2.815, 0.906, 7.933], [4.99, 0.729, 12.624], [2.052, 1.01, 16.758], [7.532, 7.173, 19.125], [7.746, 3.95, 14.51], [1.543, 4.665, 17.416], [0.449, 5.582, 24.092], [1.077, 8.7, 15.208], [2.58, 10.236, 18.322], [0.423, 0.916, 20.462], [2.2, 8.247, 22.987], [7.448, 5.583, 24.092], [5.896, 8.105, 20.93], [10.155, 4.415, 14.811], [7.449, 6.835, 22.508], [4.053, 9.235, 19.504], [9.198, 8.246, 22.99], [5.344, 2.566, 20.798], [7.446, 4.111, 22.704], [5.695, 2.995, 22.994], [0.447, 9.362, 22.704], [9.196, 4.435, 24.519], [7.449, 0.331, 24.098], [7.446, 1.584, 22.516], [9.309, 2.746, 20.986], [0.448, 0.33, 24.098], [5.703, 9.684, 24.52], [2.198, 4.433, 24.522], [0.136, 4.011, 20.064], [2.119, 3.016, 20.846], [7.451, 9.364, 22.701], [9.562, 4.546, 18.437], [7.307, 5.806, 20.478], [9.763, 0.638, 10.201], [5.693, 1.627, 24.471], [8.611, 7.892, 14.45], [2.196, 6.875, 24.46], [0.404, 7.058, 20.333], [5.698, 6.878, 24.462], [3.947, 5.583, 24.09], [9.388, 0.848, 17.836], [3.944, 4.11, 22.702], [9.196, 9.682, 24.522], [9.2, 1.625, 24.471], [5.437, 2.213, 17.439], [9.317, 8.358, 20.835], [4.072, 7.43, 20.313], [2.195, 1.623, 24.473], [7.673, 9.08, 19.813], [5.695, 4.437, 24.516], [4.396, 0.623, 20.565], [6.598, 6.064, 14.356], [1.61, 5.38, 20.22], [2.196, 2.992, 22.997], [0.448, 6.834, 22.507], [3.948, 6.835, 22.507], [2.2, 9.681, 24.517], [4.895, 8.5, 14.817], [9.2, 6.876, 24.464], [6.341, 0.162, 20.308], [2.149, 7.97, 20.899], [0.448, 1.583, 22.515], [0.242, 2.18, 18.969], [5.155, 5.557, 20.536], [9.196, 2.995, 22.996], [3.709, 4.248, 20.025], [3.945, 1.584, 22.515], [5.701, 8.247, 22.988], [4.165, 1.08, 18.598], [3.95, 0.33, 24.098], [3.952, 9.363, 22.704], [0.519, 10.15, 18.66], [7.404, 2.065, 20.256], [0.448, 4.11, 22.705], [0.869, 7.145, 18.202], [8.546, 5.727, 14.458], [2.319, 0.324, 20.429], [9.674, 2.555, 16.552], [5.15, 10.316, 14.339], [3.079, 10.131, 14.428], [10.276, 4.343, 16.76], [9.241, 6.084, 16.278], [0.824, 1.436, 14.059], [3.411, 6.226, 18.738], [2.671, 6.528, 16.194], [2.765, 7.113, 13.539], [3.072, 8.941, 16.947], [5.535, 3.607, 15.982], [5.258, 0.894, 15.813], [5.716, 4.379, 14.34], [9.332, 5.807, 12.755], [8.378, 9.479, 17.919], [9.963, 0.008, 16.035], [8.902, 0.463, 19.975], [9.734, 8.289, 16.57], [1.349, 0.206, 15.259], [4.354, 3.601, 18.379], [3.001, 8.117, 15.186], [9.368, 2.355, 14.21], [7.308, 1.765, 18.162]]}, "structure_after_r2SCAN": {"cell_angstrom": [10.5, 10.5, 30.0], "elements": "O O O Si O Si O Si O O O Si Si O Si O Si O O Si O O O Si Si O O O Si Si O Si O Si O Si O Si O Si O O Si O Si O O O O Si O O O O O O O O O O Si O Si O Si O O O O O Si O O O O O Hf O Hf Hf Hf Hf O O O O Hf O O Hf O O Hf O O Hf O O Hf O O O Hf O O O O Hf O Hf Hf O O O Hf O Hf O Hf O Hf O O Hf O O O O O O O O O O Hf Hf O Hf O Hf O O Hf O O Ta O O Ta O Ta O O O O O O O O Ta O O O O Dy Ta O Ta Dy O", "tags": "00010110010111000001011011011100011010101001101101001010110000110101000111112111221121212222221222112111212122122211121211122221211211212212211211111111111111111111111111", "positions_angstrom": [[5.747, 2.725, 7.821], [1.735, 3.892, 5.853], [0.318, 4.396, 7.999], [6.104, 3.276, 9.284], [6.294, 5.914, 7.681], [3.575, 4.192, 10.545], [10.27, 4.934, 10.481], [0.259, 4.372, 6.372], [9.318, 0.576, 5.591], [5.855, 3.128, 12.89], [5.131, 6.697, 5.586], [9.545, 9.619, 10.76], [0.912, 4.989, 9.366], [3.838, 4.838, 13.911], [8.843, 1.992, 6.251], [10.344, 5.91, 5.968], [7.461, 5.685, 8.783], [9.013, 8.357, 6.231], [1.593, 8.544, 7.955], [6.966, 8.112, 10.562], [6.5, 4.325, 5.63], [5.623, 8.825, 10.003], [9.715, 3.248, 12.321], [5.953, 2.95, 6.232], [1.538, 8.092, 9.501], [7.014, 8.168, 12.192], [3.918, 0.04, 8.818], [1.338, 4.956, 12.664], [2.078, 6.248, 17.569], [4.234, 8.945, 9.183], [9.634, 3.344, 5.761], [9.035, 6.769, 6.433], [1.346, 0.962, 8.623], [2.8, 5.615, 12.899], [7.102, 6.564, 10.094], [6.416, 5.857, 6.052], [0.376, 8.738, 10.43], [2.049, 9.017, 6.472], [6.107, 2.138, 10.454], [10.226, 0.905, 8.654], [9.189, 9.656, 12.378], [4.352, 7.884, 7.924], [3.193, 3.701, 6.581], [1.408, 6.509, 9.342], [7.978, 8.942, 13.256], [0.735, 9.336, 5.615], [2.989, 8.476, 10.122], [4.917, 4.322, 9.653], [9.304, 1.963, 7.82], [5.159, 2.143, 11.799], [8.743, 6.346, 8.006], [9.842, 10.011, 7.927], [3.563, 5.52, 11.466], [4.4, 3.028, 5.668], [8.256, 8.942, 10.048], [3.531, 5.275, 7.062], [3.732, 2.8, 11.389], [2.194, 4.08, 9.744], [7.236, 1.981, 5.916], [2.794, 10.474, 6.58], [9.833, 9.723, 6.327], [7.792, 6.409, 5.478], [10.324, 4.689, 12.08], [9.406, 5.652, 20.595], [3.943, 6.858, 6.688], [7.234, 4.025, 19.675], [7.516, 4.09, 9.1], [7.064, 10.096, 13.984], [2.828, 7.73, 5.875], [3.059, 2.506, 7.703], [2.815, 0.906, 7.933], [4.972, 0.712, 12.536], [2.011, 1.086, 16.649], [7.483, 7.205, 19.003], [7.701, 3.998, 14.45], [1.485, 4.709, 17.318], [0.397, 5.612, 23.968], [1.023, 8.779, 15.042], [2.533, 10.29, 18.199], [0.38, 0.948, 20.334], [2.148, 8.277, 22.863], [7.396, 5.613, 23.968], [5.845, 8.142, 20.808], [10.096, 4.442, 14.711], [7.398, 6.865, 22.384], [4.004, 9.27, 19.367], [9.146, 8.276, 22.866], [5.311, 2.593, 20.685], [7.395, 4.141, 22.58], [5.644, 3.025, 22.87], [0.396, 9.391, 22.58], [9.145, 4.465, 24.395], [7.398, 0.36, 23.974], [7.394, 1.614, 22.392], [9.265, 2.777, 20.862], [0.397, 0.36, 23.974], [5.651, 9.713, 24.395], [2.146, 4.463, 24.397], [0.067, 4.051, 19.93], [2.06, 3.05, 20.726], [7.399, 9.394, 22.576], [9.494, 4.58, 18.324], [7.252, 5.836, 20.35], [9.76, 0.638, 10.197], [5.641, 1.657, 24.346], [8.581, 7.935, 14.408], [2.145, 6.905, 24.335], [0.348, 7.102, 20.214], [5.646, 6.908, 24.337], [3.895, 5.613, 23.966], [9.332, 0.896, 17.715], [3.893, 4.14, 22.577], [9.144, 9.712, 24.398], [9.148, 1.655, 24.346], [5.388, 2.262, 17.347], [9.27, 8.404, 20.711], [4.021, 7.478, 20.18], [2.144, 1.653, 24.348], [7.627, 9.117, 19.675], [5.644, 4.467, 24.392], [4.351, 0.661, 20.44], [6.559, 6.107, 14.259], [1.541, 5.421, 20.087], [2.144, 3.022, 22.872], [0.396, 6.864, 22.382], [3.897, 6.865, 22.382], [2.149, 9.711, 24.393], [4.836, 8.539, 14.724], [9.149, 6.906, 24.34], [6.294, 0.189, 20.169], [2.095, 8.008, 20.775], [0.396, 1.613, 22.39], [0.19, 2.215, 18.841], [5.1, 5.6, 20.395], [9.144, 3.025, 22.871], [3.628, 4.305, 19.899], [3.893, 1.614, 22.39], [5.649, 8.277, 22.863], [4.129, 1.116, 18.482], [3.899, 0.36, 23.973], [3.901, 9.393, 22.579], [0.476, 10.191, 18.551], [7.357, 2.1, 20.141], [0.396, 4.14, 22.58], [0.797, 7.196, 18.079], [8.506, 5.777, 14.38], [2.282, 0.369, 20.3], [9.575, 2.596, 16.441], [5.12, 10.352, 14.268], [3.05, 10.195, 14.321], [10.221, 4.378, 16.653], [9.22, 6.117, 16.194], [0.77, 1.522, 13.975], [3.337, 6.286, 18.612], [2.574, 6.59, 16.068], [2.702, 7.133, 13.43], [2.974, 8.994, 16.821], [5.503, 3.682, 15.937], [5.224, 0.942, 15.737], [5.678, 4.422, 14.284], [9.31, 5.864, 12.692], [8.348, 9.514, 17.791], [9.94, 0.06, 15.934], [8.853, 0.496, 19.853], [9.713, 8.341, 16.45], [1.318, 0.28, 15.146], [4.261, 3.638, 18.272], [2.932, 8.169, 15.049], [9.273, 2.368, 14.119], [7.255, 1.802, 18.051]]}, "notes_on_the_results": {"known_limit": "Where our DFT code holds a lanthanide's 4f shell in the core, it uses pslibrary's PAW files with an added f projector. That projector was set by agreement with VASP, so a repeat in VASP isn't wholly independent. "}, "run_times": ["melt and quench of 2 cells with the learned potential PET-MAD, 64 runs (170 atoms): 2,599 to 6,915 s each on 4 vCPUs (AMD EPYC, Intel Xeon).", "r²SCAN relaxation in our DFT code, 128 runs (170 atoms): 125 to 1,267 s each on 16 vCPUs (AMD EPYC, Intel Xeon).", "HSE06 single point in our DFT code, 4 runs (170 atoms): 543 to 1,200 s each on 16 vCPUs (AMD EPYC, Intel Xeon)."]}